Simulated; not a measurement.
{"formula": "YAgS2", "space_group": "Pnma", "property": "surface energy and band edges", "of": {"face": "(1 0 0)", "termination": "S, with Y at 1.12 Å beneath it as cut"}, "method": {"name": "r²SCAN on a slab, with HSE06 for the band edges that are marked so", "program": "dft", "known_error": "In our tests on ten faces, ionisation energies were on average 0.4 eV off in HSE06 and 0.8 in r²SCAN, and up to 1.1 and 1.7 too low (MgO), and seven faces' affinities 0.3 and 0.4 eV off on average, and up to 0.9 and 1.2; the surface energy is untested."}, "notes": ["The cut breaks 7.4 Y–S (2.73 Å) bonds per nm², for the two new faces together.", "The slab is bare and stoichiometric. A learned potential (PET-OMat) chose its cut and starting positions, from which r²SCAN relaxed it, with its middle held. A reconstruction may have been missed.", "The remaining notes are on the crystal's structure and ground state.", "r²SCAN puts Cu's and Ag's filled d levels too high, so such a compound's gap is typically 0.6 to 1.1 eV too narrow, and can close."], "structure": {"cell": {"a": 13.459, "b": 4.059, "c": 6.684}, "sites": [["Ag", "4c", 0.0718, 0.25, 0.0792], ["Y", "4c", 0.363, 0.25, 0.0108], ["S", "4c", 0.0369, 0.25, 0.713], ["S", "4c", 0.2205, 0.25, 0.301]], "relaxed_in": "r²SCAN", "starting_structure": "a guess, made by putting other elements into another crystal's structure, and relaxing or resizing it with learned potentials", "slab": {"atoms": 32, "thickness_A": 26.9, "surface_cell": {"a": 4.06, "b": 6.68, "gamma": 90.0}}}, "values": {"surface_energy_J_per_m2": 0.57, "ionisation_energy_eV": 6.15, "electron_affinity_eV": 3.59, "ionisation_energy_hse06_eV": 6.56, "electron_affinity_hse06_eV": 3.39, "gap_at_face_eV": 2.57, "tensile_surface_stress_averaged_over_directions_N_per_m": 0.2, "outer_atoms_move_out_from_slab_middle_A": {"S": 0.04}}, "ground_state": {"method": "r²SCAN", "program": "dft", "energy_above_hull_meV_per_atom": 0, "magnetic_order": "none"}, "notes_on_the_results": {"notes": ["Another cut of this face gives 0.58 J/m²."]}, "run_times": {"this_property": ["The learned potential PET-OMat, first guess at the structure, which DFT may not use (16 atoms): 13 s on 4 vCPUs (AMD EPYC).", "The learned potential PET-OMat, screening and relaxations of candidate slabs, 3 runs (at most 128 atoms): from 51 s (1 face) to 6.8 min (13 faces) on 16 vCPUs, summing to 9.0 min.", "r²SCAN relaxation in a fixed cell (16 atoms, 12 k-points, cell with vacuum, 8 steps): 55 s on 4 vCPUs (Intel Xeon).", "r²SCAN relaxation in a fixed cell, 5 runs (cell with vacuum): from 14 s (16 atoms, 12 k-points, 6 steps) to 69 s (32 atoms, 8 k-points, 12 steps) on 16 vCPUs (Intel Xeon), summing to 3.5 min.", "r²SCAN single point, 9 runs: from 12 s (16 atoms, 6 k-points, cell with vacuum) to 81 s (32 atoms, 10 k-points, cell with vacuum) on 4 vCPUs (Intel Xeon), summing to 4.6 min.", "r²SCAN single point, 2 runs (32 atoms, cell with vacuum): 17 s (10 k-points) and 19 s (15 k-points) on 16 vCPUs (Intel Xeon).", "r²SCAN single point with band energies, 2 runs (32 atoms, 15 k-points, bands at 26 k-points, cell with vacuum): 41 to 49 s each on 16 vCPUs (Intel Xeon).", "r²SCAN single point with band energies, 2 runs (16 atoms, bands at 1 k-point): 11 s (24 k-points) and 16 s (30 k-points) on 4 vCPUs (Intel Xeon).", "HSE06 single point with band energies (16 atoms, 24 k-points, bands at 3 k-points): 23 s on 16 vCPUs (Intel Xeon).", "HSE06 single point, 2 runs (16 atoms, 6 k-points, cell with vacuum): 16 to 21 s each on 16 vCPUs (Intel Xeon).", "Together these used 4.6 vCPU-hours.", "These runs were for 4 cuts of its faces together."]}}